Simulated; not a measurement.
{"material": "amorphous Sc₀.₉Ti₀.₁O₁.₅₅ on GaN", "family": "amorphous insulators on GaN and silicon carbide", "design": {"channel": "GaN", "host": "Sc", "guest": "Ti", "share": 0.1, "nitrogen": 0}, "what": "one cell of amorphous Sc₀.₉Ti₀.₁O₁.₅₅", "formula": "Sc38Ti4O65", "method": "Quenched from the melt with the learned potential PET-MAD, which also gave the vibrations, and relaxed with its cell in r²SCAN (our DFT code). The gap with vibrations is from one snapshot, so its difference from the gap at rest is noisy. A gap is at Γ. It passes over one filled level for every 20 anions, and up to as many empty ones that are spread over fewer than ten atoms. The optical permittivity is from r²SCAN in VASP.", "check_against_measurements": {"summary": "Barriers for holes were compared with 18 photoemission values from three groups, mostly of simple oxides on GaN. A change of insulator within one group's values was 0.63 eV off, against 1.03 eV for predicting no change, but among the metal oxides alone it was hardly better than predicting no change. Barriers for electrons failed the same check (1.6 eV off, no better than no change), and oxynitrides, the interface's own dipole and the other properties are unchecked.", "properties": {"barrier for holes": {"bar": "missed, with an error in a change of 0.63 eV, where 0.5 was allowed and predicting no change gives 1.03", "least_change_taken_as_resolved": "0.65 eV"}}, "failed": {"barrier for electrons": "an error in a change of 1.63 eV, against a bar of 0.50 and 1.60 for predicting no change"}}, "known_limit": "Against 12 measured cases on GaN and SiC, ten of this method's conduction edges were within about 0.8 eV, as often high as low. MgO's was about 3 eV too low, and that of an oxide of Al and Ti 1.5 eV too high. So a change in the barrier for electrons between insulators was no better than predicting none.", "caveats": ["By our own rule, a cell is partly crystallised if its cations' strongest Bragg peak is over half a perfect crystal's. Glassy ones have 0.15 to 0.4 of it, and some lie between.", "The hybrid's gaps of these glasses can miss those of real films by about 2 eV either way. Silica's is 9.9 eV against a measured 8.9 (Afanas'ev and Stesmans, 2000), and MgO's barriers on GaN are 2.3 eV for holes and 0.1 for electrons, against a measured 1.2 and 2.8 (Supardan and colleagues, 2019)."], "quench_ps": 14.4, "partly_crystallised": false, "gap_ev": {"r2scan": 4.302, "hse06": 5.534, "dielectric_dependent_pbe0": 6.231, "dielectric_dependent_pbe0_with_vibrations": 5.936}, "cations": {"Sc": {"anions_around": 5.868, "median_bond_angstrom": 2.112}, "Ti": {"anions_around": 4.5, "median_bond_angstrom": 1.824}}, "largest_force_left_ev_angstrom": 0.041, "structure_from_learned_potential": {"lattice_angstrom": [[11.169, 0.0, 0.0], [0.0, 11.169, 0.0], [0.0, 0.0, 11.169]], "sites_fractional": [["O", 0.9588, 0.9389, 0.7087], ["Ti", 0.724, 0.1991, 0.8895], ["O", 0.896, 0.5502, 0.925], ["O", 0.5175, 0.7382, 0.6101], ["O", 0.8396, 0.7067, 0.4822], ["O", 0.962, 0.9435, 0.4801], ["Sc", 0.2347, 0.6571, 0.0538], ["Sc", 0.449, 0.2186, 0.9117], ["Sc", 0.6073, 0.4126, 0.7547], ["Sc", 0.6696, 0.0216, 0.4056], ["Sc", 0.5557, 0.5683, 0.9797], ["Sc", 0.3374, 0.7359, 0.6261], ["Sc", 0.849, 0.8301, 0.6131], ["O", 0.3866, 0.2452, 0.0942], ["O", 0.6003, 0.144, 0.0047], ["O", 0.7851, 0.1083, 0.763], ["Sc", 0.7891, 0.0466, 0.1449], ["O", 0.9291, 0.3706, 0.1152], ["O", 0.9306, 0.1859, 0.447], ["Sc", 0.8876, 0.4334, 0.7473], ["O", 0.251, 0.6648, 0.2392], ["O", 0.7703, 0.7614, 0.7649], ["Sc", 0.5426, 0.9448, 0.9754], ["Sc", 0.3195, 0.4041, 0.0298], ["O", 0.649, 0.1706, 0.5157], ["O", 0.9706, 0.6184, 0.707], ["O", 0.3962, 0.1678, 0.3273], ["O", 0.2815, 0.4371, 0.2193], ["O", 0.3923, 0.6475, 0.4427], ["Sc", 0.1367, 0.2046, 0.7978], ["Sc", 0.0339, 0.0545, 0.3408], ["Sc", 0.893, 0.8036, 0.3442], ["O", 0.4777, 0.407, 0.9159], ["Sc", 0.0523, 0.4406, 0.9826], ["O", 0.5594, 0.7568, 0.9727], ["O", 0.9728, 0.804, 0.9174], ["O", 0.1533, 0.3123, 0.066], ["O", 0.3676, 0.8167, 0.7813], ["Sc", 0.1997, 0.7772, 0.3717], ["O", 0.0559, 0.8523, 0.2815], ["Ti", 0.3675, 0.9785, 0.7612], ["O", 0.3898, 0.0468, 0.9066], ["Sc", 0.3058, 0.4391, 0.7491], ["Sc", 0.8077, 0.5148, 0.4799], ["O", 0.5971, 0.5828, 0.8092], ["O", 0.481, 0.4255, 0.378], ["Ti", 0.4914, 0.5241, 0.5057], ["O", 0.0634, 0.5952, 0.1085], ["Sc", 0.8654, 0.545, 0.1348], ["O", 0.2176, 0.0373, 0.7361], ["O", 0.9461, 0.97, 0.0809], ["Sc", 0.2494, 0.259, 0.2404], ["O", 0.7341, 0.9605, 0.5704], ["O", 0.5469, 0.708, 0.2569], ["Sc", 0.0807, 0.2728, 0.5196], ["O", 0.4304, 0.0441, 0.6188], ["O", 0.6533, 0.1498, 0.2675], ["O", 0.842, 0.145, 0.991], ["O", 0.6327, 0.5863, 0.4685], ["O", 0.1214, 0.6185, 0.436], ["O", 0.857, 0.7295, 0.1769], ["Sc", 0.111, 0.9836, 0.605], ["O", 0.1015, 0.3346, 0.3405], ["O", 0.2908, 0.2861, 0.8478], ["O", 0.7524, 0.3741, 0.3737], ["O", 0.9221, 0.151, 0.2271], ["O", 0.4005, 0.5739, 0.0751], ["Sc", 0.0111, 0.8093, 0.0983], ["Sc", 0.4985, 0.1331, 0.1741], ["Sc", 0.1152, 0.5196, 0.2825], ["Sc", 0.929, 0.9949, 0.8905], ["O", 0.0657, 0.099, 0.9191], ["O", 0.4427, 0.9753, 0.1264], ["Sc", 0.8739, 0.0943, 0.5949], ["Sc", 0.5823, 0.759, 0.7774], ["O", 0.0213, 0.3476, 0.8322], ["Sc", 0.1007, 0.5423, 0.5948], ["O", 0.2489, 0.5976, 0.6823], ["Sc", 0.5514, 0.7585, 0.4282], ["O", 0.5203, 0.9345, 0.4137], ["O", 0.742, 0.4463, 0.6396], ["O", 0.2155, 0.5169, 0.9286], ["Sc", 0.0208, 0.1807, 0.0757], ["Ti", 0.8998, 0.6869, 0.8371], ["O", 0.0317, 0.1588, 0.6544], ["Sc", 0.3545, 0.0282, 0.4409], ["O", 0.1705, 0.0995, 0.4619], ["O", 0.1912, 0.8279, 0.0551], ["O", 0.7545, 0.3536, 0.8608], ["O", 0.2917, 0.9178, 0.3132], ["O", 0.5755, 0.22, 0.7786], ["O", 0.9259, 0.5137, 0.3083], ["O", 0.7723, 0.9252, 0.2968], ["Sc", 0.2662, 0.9621, 0.1458], ["O", 0.2339, 0.8575, 0.5411], ["O", 0.6923, 0.5758, 0.0929], ["O", 0.6965, 0.9214, 0.0614], ["Sc", 0.4069, 0.5746, 0.2579], ["Sc", 0.6716, 0.7559, 0.1354], ["Sc", 0.6069, 0.2848, 0.3877], ["O", 0.571, 0.9458, 0.794], ["O", 0.4599, 0.438, 0.6437], ["O", 0.1556, 0.1028, 0.1937], ["Sc", 0.6062, 0.0742, 0.6698], ["O", 0.1901, 0.3736, 0.6276], ["O", 0.9634, 0.423, 0.5632], ["Sc", 0.9112, 0.3204, 0.3007]]}, "structure_after_r2scan": {"lattice_angstrom": [[11.082, 0.16, 0.03], [0.16, 11.074, 0.169], [0.03, 0.169, 11.292]], "sites_fractional": [["O", 0.958, 0.9537, 0.694], ["Ti", 0.7219, 0.2041, 0.8958], ["O", 0.8972, 0.5548, 0.9176], ["O", 0.5288, 0.7473, 0.6089], ["O", 0.785, 0.7352, 0.4628], ["O", 0.0059, 0.877, 0.4766], ["Sc", 0.2355, 0.6588, 0.0581], ["Sc", 0.4484, 0.2187, 0.9152], ["Sc", 0.604, 0.4164, 0.7556], ["Sc", 0.6882, 0.0253, 0.4077], ["Sc", 0.5608, 0.5664, 0.9803], ["Sc", 0.3471, 0.7309, 0.6288], ["Sc", 0.8605, 0.8323, 0.6011], ["O", 0.394, 0.2424, 0.0992], ["O", 0.6019, 0.1365, 0.0043], ["O", 0.7889, 0.1123, 0.7746], ["Sc", 0.7843, 0.0537, 0.1433], ["O", 0.9353, 0.375, 0.1149], ["O", 0.9307, 0.1723, 0.4477], ["Sc", 0.8858, 0.4352, 0.7536], ["O", 0.2449, 0.6699, 0.2441], ["O", 0.7744, 0.7737, 0.7572], ["Sc", 0.5366, 0.9441, 0.9797], ["Sc", 0.3275, 0.4074, 0.0376], ["O", 0.6401, 0.1734, 0.5121], ["O", 0.9595, 0.6256, 0.6897], ["O", 0.3959, 0.1573, 0.3258], ["O", 0.2781, 0.4396, 0.217], ["O", 0.3838, 0.6408, 0.4547], ["Sc", 0.1431, 0.2022, 0.7976], ["Sc", 0.0188, 0.0449, 0.3346], ["Sc", 0.9032, 0.7941, 0.3379], ["O", 0.4808, 0.4084, 0.9218], ["Sc", 0.0583, 0.4487, 0.9808], ["O", 0.5737, 0.7601, 0.9767], ["O", 0.981, 0.8063, 0.9002], ["O", 0.1592, 0.3157, 0.0665], ["O", 0.3821, 0.8101, 0.7832], ["Sc", 0.187, 0.7833, 0.3841], ["O", 0.0624, 0.8598, 0.2551], ["Ti", 0.3711, 0.9749, 0.7582], ["O", 0.3932, 0.05, 0.8947], ["Sc", 0.294, 0.4444, 0.7526], ["Sc", 0.801, 0.4981, 0.4791], ["O", 0.6032, 0.5861, 0.8112], ["O", 0.4684, 0.4195, 0.3745], ["Ti", 0.4761, 0.5103, 0.5045], ["O", 0.0591, 0.6002, 0.1067], ["Sc", 0.8639, 0.5462, 0.1353], ["O", 0.2175, 0.0331, 0.7338], ["O", 0.9119, 0.9546, 0.057], ["Sc", 0.2496, 0.254, 0.2379], ["O", 0.7512, 0.9759, 0.5735], ["O", 0.5492, 0.6984, 0.2726], ["Sc", 0.0875, 0.2692, 0.5161], ["O", 0.436, 0.0409, 0.6175], ["O", 0.653, 0.1493, 0.2655], ["O", 0.844, 0.1591, 0.9952], ["O", 0.6241, 0.5619, 0.481], ["O", 0.1026, 0.6221, 0.4292], ["O", 0.8486, 0.7331, 0.1752], ["Sc", 0.1173, 0.9813, 0.5988], ["O", 0.1002, 0.3342, 0.3384], ["O", 0.2909, 0.2886, 0.8497], ["O", 0.7511, 0.366, 0.3741], ["O", 0.921, 0.1557, 0.2189], ["O", 0.4067, 0.5797, 0.0811], ["Sc", 0.0037, 0.8045, 0.0855], ["Sc", 0.4961, 0.1084, 0.1789], ["Sc", 0.113, 0.5216, 0.28], ["Sc", 0.932, 0.0015, 0.8814], ["O", 0.067, 0.1017, 0.9225], ["O", 0.4116, 0.9734, 0.1103], ["Sc", 0.8725, 0.1132, 0.6124], ["Sc", 0.5867, 0.7648, 0.7753], ["O", 0.0291, 0.3547, 0.8339], ["Sc", 0.0952, 0.5415, 0.5878], ["O", 0.2344, 0.6042, 0.6804], ["Sc", 0.5895, 0.748, 0.4416], ["O", 0.5429, 0.9303, 0.4088], ["O", 0.7452, 0.4311, 0.6428], ["O", 0.2204, 0.5225, 0.9318], ["Sc", 0.0215, 0.1936, 0.0722], ["Ti", 0.9025, 0.693, 0.8271], ["O", 0.0339, 0.1696, 0.6578], ["Sc", 0.3662, 0.012, 0.4412], ["O", 0.1666, 0.0935, 0.46], ["O", 0.1841, 0.8262, 0.043], ["O", 0.7516, 0.3606, 0.8661], ["O", 0.2959, 0.9084, 0.32], ["O", 0.5755, 0.2249, 0.78], ["O", 0.9184, 0.515, 0.3078], ["O", 0.8318, 0.9591, 0.3123], ["Sc", 0.2433, 0.9474, 0.1566], ["O", 0.2538, 0.8612, 0.5448], ["O", 0.69, 0.5673, 0.0994], ["O", 0.6517, 0.9335, 0.1234], ["Sc", 0.4047, 0.581, 0.2638], ["Sc", 0.6593, 0.75, 0.1426], ["Sc", 0.5989, 0.2812, 0.377], ["O", 0.5777, 0.9493, 0.7983], ["O", 0.4502, 0.444, 0.6537], ["O", 0.1479, 0.1029, 0.195], ["Sc", 0.6056, 0.0798, 0.6715], ["O", 0.1918, 0.3742, 0.6225], ["O", 0.9622, 0.4201, 0.5577], ["Sc", 0.9124, 0.3178, 0.2997]]}, "run_times": ["r²SCAN and HSE06 on the channel's crystal in our DFT code (4 atoms): 11 s on 16 vCPUs (Intel Xeon).", "melt, quench and vibrations of the glass with PET-MAD, 6 runs (107 atoms): 843 to 2,579 s each on 4 vCPUs (AMD EPYC, Intel Xeon).", "r²SCAN relaxation of the glass in our DFT code, 6 runs (107 atoms): 112 to 382 s each on 16 vCPUs (AMD EPYC, Intel Xeon).", "levels of the glass in our DFT code, once with HSE06 and twice with dielectric-dependent PBE0, 6 runs (107 atoms): 259 to 452 s each on 16 vCPUs (AMD EPYC, Intel Xeon).", "melt and quench of the insulator on the channel with PET-MAD, 10 runs (289 atoms): 601 to 1,512 s each on 16 vCPUs (AMD EPYC, Intel Xeon).", "r²SCAN relaxation of the stack in our DFT code, 10 runs (379 atoms): 376 to 1,057 s each on 16 vCPUs (AMD EPYC, Intel Xeon)."]}